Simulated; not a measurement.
{"formula": "Ti6MnCu", "space_group": "I4/mmm", "property": "magnetic ordering temperature, exchange couplings and magnons", "method": {"name": "r²SCAN linear response, with a classical Monte Carlo", "program": "The DFT code and UppASD 6.0.2"}, "notes": ["The spins are turned slightly, with all the electrons free to relax, and the energy is mapped on E = −Σ J e·e over pairs of unit vectors, so a positive J favours parallel spins.", "The response is on a k-mesh of 432 points, with 172 empty bands and a smearing of 0.1 eV.", "The Curie–Weiss temperature is much rougher than an ordering temperature, and can have the wrong sign where couplings compete.", "A coupling's neighbours are the number of such pairs that an atom of its first site has, on average.", "An element's sites are numbered as they come in the structure."], "caution": "Some of these results are doubtful; see the notes after them.", "values": {"neel_temperature_K": 156, "mean_field_temperature_K": 242, "curie_weiss_temperature_K": -242, "model_keeps_the_order": true, "magnon_bandwidth_meV": 256, "fastest_magnon_speed_km_per_s": 91, "slowest_magnon_speed_km_per_s": 54, "mean_spins_with_what_they_induce_μB": {"Ti1": 0.53}, "chief_couplings": [{"pair": "Ti1–Ti1", "distance_Å": 2.99, "neighbours": 4, "spins": "opposed", "J_meV": -15.2}, {"pair": "Ti1–Ti1", "distance_Å": 4.22, "neighbours": 4, "spins": "parallel", "J_meV": -2.5}, {"pair": "Ti1–Ti1", "distance_Å": 5.97, "neighbours": 4, "spins": "parallel", "J_meV": 1.2}, {"pair": "Ti1–Ti1", "distance_Å": 6.68, "neighbours": 8, "spins": "opposed", "J_meV": -0.33}, {"pair": "Ti1–Ti1", "distance_Å": 8.02, "neighbours": 4, "spins": "parallel", "J_meV": 0.6}]}, "structure": {"cell": {"a": 4.223, "c": 13.848}, "sites": [["Ti", "4e", 0, 0, 0.2463], ["Ti", "8g", 0, 0.5, 0.1098], ["Mn", "2a", 0, 0, 0], ["Cu", "2b", 0, 0, 0.5]], "relaxed_in": "r²SCAN", "starting_structure": "a calculated one from the Alexandria database"}, "ground_state": {"method": "r²SCAN", "program": "dft", "energy_above_hull_meV_per_atom": 62, "magnetic_order": "antiferromagnetic"}, "notes_on_the_results": {"notes": ["With all its spins parallel, the crystal lies 8.9 meV per spin above this order in r²SCAN, which is far less than in the model. So its spins don't follow the model, and none of these values can be relied on.", "In this calculation it is a metal. The moments on Ti2 (0.12 μB) and Mn (0.17 μB) count as induced, and not as spins.", "All of one atom's couplings add up to: Ti1 +62.5 meV. In such a sum each counts as positive where it favours this order. The model fades them out between 7 and 14 Å, and each sum is of the faded ones, though the chief couplings are given whole. In the model, parallel spins lie 63 meV per spin above this order, with the structure held.", "In the model this order is stable against every small turn, so no spiral, canting or other order lies lower.", "Moments this small change their size as they turn, which the model leaves out, so the temperatures may be wrong by a factor of two or more.", "The magnons are from linear spin-wave theory without anisotropy. The higher magnons would be broadened by the electrons' spin flips. The model holds these small moments at a fixed size, so its magnons may be far off.", "The remaining notes are on the crystal's structure and ground state.", "DFT often gives a metal weak moments that the real one lacks, so this one's may not be real."]}, "run_times": {"this_property": ["r²SCAN single point (16 atoms, 64 k-points, spin-polarised, light settings): 17 s on 4 vCPUs (AMD EPYC).", "r²SCAN single point with exchange couplings (16 atoms, 432 k-points, spin-polarised): 46 min on 16 vCPUs (AMD EPYC).", "UppASD, classical Heisenberg Monte Carlo temperature scan with the model's ground state and spin waves (4 spins and 336 couplings per cell, supercells of some thousands of spins): 26 s on 16 vCPUs (Intel Xeon).", "Together these used 12 vCPU-hours."]}}